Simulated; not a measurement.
{"formula": "C8H12CdN6O4S2", "space_group": "P2_1/c", "property": "orbital make-up of the electronic states", "method": {"name": "r²SCAN+rVV10, with Löwdin's projections of the states", "program": "our DFT code", "known_error": "In our tests on 61 crystals, our DFT code and VASP agreed within 0.05 eV on a centre and 1 point on a share nine times in ten, but another choice of orbitals often changes a share by 10 to 60% of itself, and typically moves a centre by 0.1 eV, or by 0.3 for an early metal's d and 0.7 for a metal's p."}, "notes": ["Our DFT code projects the states on free atoms' orbitals, made orthogonal by Löwdin's method, and our own script averages over energy, so counts and shares are approximate.", "A shell's centre is the mean energy of the middle 80% of its filled states, over all its element's atoms, and its marks are the means around their 10% and 90% points. Its count includes its share of the bonds, so a formally empty shell has one too.", "In our tests against measurement (in arXiv:1505.05245 and arXiv:2007.11150), r²SCAN put the d states of Zn and Cd 1.6 to 3.2 eV too high.", "Energies are from the valence-band top, and states are counted down to −12 eV, or −17 for Cd 4d. A shell may have gaps between its marks, so its centre is a mean and needn't be a level. Weight in a distant band can pull a mark far out, and the centre too.", "The shares of the highest filled and the lowest empty state are means over any states that are degenerate with them. Those within 0.3 eV can differ, since a flatter band nearby can outweigh that state.", "The rest of the states lies in shells that aren't named, such as most elements' outer s, or in no orbital, as between the atoms. Most metals' empty p shells aren't projected on, so their neighbours' counts and shares take in part of that weight.", "The remaining notes are on the crystal's structure and ground state.", "The gap in r²SCAN+rVV10 is typically 20 to 30% too narrow, by our tests."], "caution": "Some of these results are doubtful; see the notes after them.", "structure": {"cell": {"a": 8.294, "b": 6.966, "c": 13.965, "beta": 109.06}, "sites": [["Cd", "2a", 0, 0, 0], ["C", "4e", 0.3649, 0.21, 0.9895], ["C", "4e", 0.374, 0.6663, 0.9002], ["C", "4e", 0.3889, 0.7369, 0.5721], ["C", "4e", 0.465, 0.7424, 0.9951], ["O", "4e", 0.0621, 0.0945, 0.1709], ["O", "4e", 0.1708, 0.0531, 0.7433], ["N", "4e", 0.223, 0.1724, 0.9763], ["N", "4e", 0.3077, 0.6047, 0.8197], ["N", "4e", 0.4773, 0.6617, 0.6608], ["H", "4e", 0.0889, 0.2309, 0.1897], ["H", "4e", 0.0997, -0.0079, 0.7786], ["H", "4e", 0.155, 0.022, 0.2192], ["H", "4e", 0.1727, 0.537, 0.1898], ["H", "4e", 0.4195, 0.6491, 0.7143], ["H", "4e", 0.3971, 0.1219, 0.8199], ["S", "4e", 0.1823, 0.6844, 0.0488]], "relaxed_in": "r²SCAN+rVV10", "starting_structure": "a measured one from the Crystallography Open Database"}, "values": {"filled_shells": {"Cd 4d": {"electrons_per_atom": 10.0, "centre_eV": -7.11, "lower_mark_eV": -7.8, "upper_mark_eV": -5.4}, "C 2p": {"electrons_per_atom": 2.4, "centre_eV": -5.6, "lower_mark_eV": -10.1, "upper_mark_eV": -2.0}, "O 2p": {"electrons_per_atom": 5.0, "centre_eV": -4.65, "lower_mark_eV": -8.2, "upper_mark_eV": -2.3}, "N 2p": {"electrons_per_atom": 3.8, "centre_eV": -4.58, "lower_mark_eV": -8.7, "upper_mark_eV": -1.3}, "H 1s": {"electrons_per_atom": 0.4, "centre_eV": -7.75, "lower_mark_eV": -9.5, "upper_mark_eV": -4.8}, "S 3p": {"electrons_per_atom": 4.5, "centre_eV": -1.45, "lower_mark_eV": -5.2, "upper_mark_eV": -0.2}}, "shares_within_0.3_eV_of_the_valence_band_top_percent": {"S 3p": 45, "C 2p": 25, "N 2p": 24, "O 2p": 2, "Cd 4d": 1, "the rest": 3}, "shares_within_0.3_eV_of_the_conduction_band_bottom_percent": {"C 2p": 48, "N 2p": 28, "S 3p": 5, "H 1s": 1, "O 2p": 1, "the rest": 16}, "shares_of_the_highest_filled_state_percent": {"C 2p": 33, "S 3p": 33, "N 2p": 27, "Cd 4d": 2, "O 2p": 2, "the rest": 3}, "shares_of_the_lowest_empty_state_percent": {"C 2p": 45, "N 2p": 26, "S 3p": 2, "O 2p": 2, "H 1s": 1, "the rest": 24}}, "ground_state": {"method": "r²SCAN+rVV10", "program": "our DFT code", "energy_above_hull_meV_per_atom": 216, "magnetic_order": "none"}, "notes_on_the_results": {"notes": ["What a shell has below the lowest energy that is counted, as in the 2s bands of N, O and F, is left out, so its count can be short. That limit may run through a band here, so the marks and centres of C 2p may depend on it."]}, "run_times": {"this_property": ["Our DFT code, r²SCAN+rVV10 single point with density of states (66 atoms, 48 k-points, 280-point k-mesh for the density of states): 2.4 min on 16 vCPUs (AMD EPYC)."]}}